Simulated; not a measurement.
{"formula": "InGa3As4", "space_group": "P-43m", "property": "point defect", "of": {"defect": "Mg on Ga's site"}, "method": {"name": "HSE06 supercell at one k-point, with the atoms held where r²SCAN+rVV10 left them after a search in PBEsol, and corrected for its size", "program": "VASP 6.6.1, with our DFT code for the band gap and the permittivities, and pydefect 0.10.1 for the correction", "known_error": "Only two deep acceptors' levels were checked, which were 0.06 and 0.13 eV deeper than measured."}, "notes": ["Charges from +1 to −1 were calculated, in a supercell of 48 atoms whose images lie 10.0 Å apart. There, at one mean-value k-point, away from Γ, VASP relaxed six defect structures with PBEsol, and then, with r²SCAN+rVV10, the best at each charge that the defect held. A relaxation stops, often at its first step in the second functional, once it is predicted to gain under 4 meV more in the first or 8 meV in the second, and that gain is counted. One that runs out of steps may have up to 50 meV left. The size correction (after Kumagai and Oba) uses a static permittivity of 14.3.", "Only the nearest neighbours are listed, so longer bonds may be left out.", "A shallow level's depth isn't the hybrid's own, since the model takes its mass and permittivity from the study in r²SCAN."], "caution": "Some of these results are doubtful; see the notes after them.", "values": {"host_band_gap_eV": 1.0, "stable_charges": [0, -1], "transition_levels": [{"charges": "0/-1", "above_valence_band_eV": 0.03, "below_conduction_band_eV": 0.97, "kind": "shallow acceptor"}]}, "structure": {"cell": {"a": 5.757}, "sites": [["In", "1a", 0, 0, 0], ["Ga", "3c", 0, 0.5, 0.5], ["As", "4e", 0.2596, 0.2596, 0.2596]], "relaxed_in": "r²SCAN+rVV10", "starting_structure": "an ordered model of a disordered alloy, made by putting other elements into a structure from the Materials Project or the Crystallography Open Database and relaxing it with the learned potential PET-OMat"}, "ground_state": {"method": "r²SCAN+rVV10", "program": "our DFT code", "energy_above_hull_meV_per_atom": 20, "magnetic_order": "none"}, "notes_on_the_results": {"notes": ["VASP then ran HSE06 on two of the defect's structures and on the perfect cell, with the atoms held. Those are the states that were stable in r²SCAN or might become so, and the hybrid hasn't tested any other charge. The valence-band top is the perfect cell's highest level, moved by r²SCAN's step from its k-point to the true top, and the gap of 1.0 eV is HSE06's by our DFT code.", "As the Fermi level rises through the gap, the defect's charge goes from 0 to −1. (0/−1) is shallow: no deeper state of its hole was found, and a hydrogen-like model with a calculated band mass of 0.43 free-electron masses binds it by roughly 0.029 eV. No positive state was found to be stable in the gap.", "Counting from the valence-band top, the study from r²SCAN+rVV10's energies, in the same gap, has (0/−1) shallow, about 0.029 eV from the valence-band top by a hydrogen-like model.", "At a charge of −1, it has 4 As at 2.55 Å, where Ga had 4 As at 2.46 Å.", "In HSE06 some of the charge is in a band at a charge of 0, so that state is left out.", "These further numbers aren't settled. A state at a charge of 0 isn't counted, since some of the charge is in a band. If it is counted, then by HSE06's own states, at 0 and −1, (0/−1) lies 0.30 eV inside the valence band. The energy of so spread a hole depends on the cell. At its one k-point, the perfect crystal's highest filled level lies 0.65 eV below the valence-band top, and the hole gains up to 0.11 eV by exchange with itself.", "The remaining notes are on the crystal's structure and ground state.", "At its size, the gap in r²SCAN+rVV10 is typically 20 to 40% too narrow, by our tests, and can be under half the real one."]}, "run_times": {"this_property": ["Our DFT code, r²SCAN single point, 2 runs (8 atoms): 5 s (54 k-points) and 7 s (256 k-points) on 4 vCPUs (AMD EPYC).", "Our DFT code, r²SCAN single point with band energies, 3 runs (8 atoms): from 5 s (128 k-points, bands at 2 k-points) to 11 s (128 k-points, bands at 48 k-points) on 4 vCPUs (AMD EPYC), summing to 21 s.", "Our DFT code, HSE06 single point with band energies (8 atoms, 5×5×5 k-mesh, bands at 1 k-point): 36 s on 16 vCPUs (AMD EPYC).", "Our DFT code, r²SCAN DFPT Γ-point phonons, permittivity and Born charges with their ground state (8 atoms, 256 k-points, 256-point k-mesh for the density and further k-points of its own for the field's response): 33 s on 16 vCPUs (AMD EPYC).", "pydefect, finite-size charge corrections, 6 runs: 2 to 3 s each on 4 vCPUs, summing to 14 s.", "Its runs, timed or not, include those on the perfect crystal, and the semilocal search for the defect's structures."]}}